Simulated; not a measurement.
{"formula": "Li4EuN2", "space_group": "I4_1/amd", "property": "electric field gradients and quadrupole couplings", "method": {"name": "r²SCAN", "program": "dft", "known_error": "In our tests on 74 crystals, none a known magnet or with a U, 83 quadrupole couplings lay typically 10% from the measured ones, but small ones can be far off, and in four salts with nearly degenerate d orbitals Fe's Mössbauer splittings were mostly 1.6 to 3 times too large."}, "notes": ["The gradients are for atoms at rest. Vzz is the tensor's principal value of largest size. A coupling is the size of eQVzz/h, for the isotope's tabulated quadrupole moment Q (Stone, IAEA, INDC(NDS)-0833, 2021). A site's number counts its element's sites in the structure's order.", "Spin–orbit coupling is left out, which can move the gradients at and beside Eu. In our tests it moved some heavy elements' by next to nothing, and Bi's in Bi₂Se₃ by over half.", "We haven't compared a gradient at Eu with measurement, so the known error doesn't cover it.", "The gradients are those of the magnetic state, whose order, uneven filling of the orbitals or slight distortion can give a site a gradient or an asymmetry that the structure's symmetry forbids. Where it makes a site's atoms differ, the largest is given. An NQR line leaves out the hyperfine field of that order, which would split it.", "The remaining notes are on the crystal's structure and ground state.", "r²SCAN can make the volume of a compound of divalent Eu 5% too small. It also binds trivalent Eu too weakly, by about 0.6 eV for each Eu atom beyond its usual error, in our test against measurement.", "r²SCAN can choose the wrong magnetic order in a metal."], "caution": "Some of these results are doubtful; see the notes after them.", "structure": {"origin_choice": 2, "cell": {"a": 3.782, "c": 25.917}, "sites": [["Li", "8e", 0, 0.25, 0.3063], ["Li", "8e", 0, 0.25, 0.7707], ["Eu", "4a", 0, 0.75, 0.125], ["N", "8e", 0, 0.25, 0.0597]], "relaxed_in": "r²SCAN", "starting_structure": "a calculated one, made by putting other elements into a structure from the Materials Project or the Crystallography Open Database and relaxing it with the learned potential PET-OMat"}, "values": {"sites": {"Li1": {"Vzz_1e21_V_per_m2": -0.71, "asymmetry": 0.03, "isotope": "7Li", "quadrupole_coupling_size_MHz": 0.685, "highest_NQR_line_MHz": 0.343}, "Li2": {"Vzz_1e21_V_per_m2": 0.32, "asymmetry": 0.08, "isotope": "7Li", "quadrupole_coupling_size_MHz": 0.312, "highest_NQR_line_MHz": 0.156}, "Eu": {"Vzz_1e21_V_per_m2": -11.0, "asymmetry": 0.0, "isotope": "151Eu", "quadrupole_coupling_size_MHz": 240, "highest_NQR_line_MHz": 72.1}, "N": {"Vzz_1e21_V_per_m2": -0.74, "asymmetry": 0.59, "Vzz_axis": "at right angles to c", "isotope": "14N", "quadrupole_coupling_size_MHz": 0.366, "highest_NQR_line_MHz": 0.329}}}, "ground_state": {"method": "r²SCAN", "program": "dft", "energy_above_hull_meV_per_atom": 3, "magnetic_order": "ferromagnetic", "kind_of_order_is_decided_in_this_method": false}, "notes_on_the_results": {"notes": ["By Löwdin's projections, N's p orbital along the axis of Vzz holds 1.55 electrons, and the two across it 1.53 each on average. These counts move charge from anions to cations, so they compare only between sites with like neighbours, and to about 0.03 electron. In our tests an imbalance of under 0.2 electron followed the gradient poorly.", "At Li1, Li2 and Eu, a coarser mesh of k-points may change the gradient by up to a quarter, or by 0.04 × 10²¹ V/m² where it is small.", "The remaining notes are on the crystal's structure and ground state.", "The magnetic order is undecided, since the lowest states are too close to rank with confidence.", "r²SCAN puts europium's filled 4f states too high, which often closes a gap, and then makes its magnetic order unreliable. In that functional the crystal's electrons nearly fill whole bands, so the real one may well be a semiconductor."]}, "run_times": {"this_property": ["r²SCAN single point with electric field gradients, 2 runs (14 atoms, spin-polarised): 15 s (484 k-points) and 22 s (1,152 k-points) on 16 vCPUs (AMD EPYC).", "r²SCAN single point (14 atoms, 484 k-points, spin-polarised): 21 s on 16 vCPUs (AMD EPYC).", "Together these used 15 vCPU-minutes."]}}